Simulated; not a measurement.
{"what": "Modifying a surface, as before an etch: O replaced by S, on bare tetragonal SrTiO₃(001), TiO₂-ended", "coverage": "6 exchanges in the cell, which is 5.0 per nm², or 3/2 for each (1×1) cell of the unreconstructed face (a tetragonal cell, with twice the cubic one's area)", "series": "The coverage changes, through 1, 3, 6, 9, 12 and 18 in the cell.", "method": "Plane-wave PAW DFT in our DFT code, with a smooth cutoff centred on 570 eV, a Γ-centred 2×2 mesh, a dipole correction, and Gaussian smearing of 0.02 eV, extrapolated to zero. Slabs and gases were relaxed in r²SCAN+rVV10. RPBE, rev-vdW-DF2 and HSE06 are single points on the r²SCAN+rVV10 structures and lattice, and of those only rev-vdW-DF2 has dispersion. The cell keeps the untreated lattice, so a modified layer can be strained. Energies have no zero-point, thermal or spin–orbit terms, and none is a barrier. Each slab's energy had a search for lower electronic states, spin-polarised ones included (a lighter one in HSE06). Each gas is the lowest of a few shapes, in each functional's own lowest spin, which needn't be the measured ground state.", "starting_surface": "Sr₁₆Ti₂₄O₆₄, over 121.1 Å². The slab was cut from the bulk crystal, with 5 planes, of which the lowest 2 are held. Its back is bare and relaxed. This slab is the plain cut of the crystal's low-temperature form, and leaves out any reconstruction of the real face.", "search": "Basin hopping with short anneals, on the learned potentials PET-MAD-XS and PET-MAD-S (1.6), which have no spin, tried 9,099 structures, with the added atoms on the surface, in its bonds and beneath it. From the lowest, 400 more were tried on another learned potential. The lowest structures at a lower coverage (repeated at other sites) and at a neighbouring coverage (after a further search) were also tried here, first on a learned potential. The structure shown was missed by this coverage's own search, and found by a further search from a neighbouring coverage's lowest. The surface's own atoms could move, but none was added or lost beyond the exchange, which fixes only the net composition. A structure didn't count if a molecule had come off, if two like added atoms had bonded, if one lay among the held atoms, or if it stood over 6 Å above the starting top. DFT calculated 21 of them and relaxed 14, with PET-MAD-S choosing the optimiser's steps. The lowest in this cell needn't be the real surface's form, nor one that it can reach.", "known_errors": "This surface's values haven't been checked against measurements. On elemental metals, r²SCAN+rVV10 overbound 14 measured adatoms by a mean 12% of their bonds (0.41 eV), and RPBE erred by 5%. Against nine measured enthalpies of reactions among main-group gases, the bare electronic energies were off by a mean 2% (0.16 eV) in r²SCAN+rVV10, 8% in RPBE, 5% in rev-vdW-DF2 and 2% in HSE06. Against four of tungsten's fluorides, which also lack spin–orbit coupling, r²SCAN+rVV10 overbound by a mean 7% (0.9 eV). Removal energies haven't been checked against measurements, and aren't etch rates. They can jump by several eV between coverages, with how well the hole heals. Of about 1,600 whose remaining atoms another calculation also reached, a fifth were over 10% lower with the rest in its lowest known form. RPBE's removal energies can be far below the others'. In one test each on Si, TiN and HfO₂, relaxing the slabs in RPBE at its own volume raised them by 1, 5 and 19% (up to 0.65 eV), which closed under a fifth of that difference. A second search, twice as hard and from another seed, ended over 0.05 eV a cell above or below the first in 3 of 78 plain overlayers, and in 33 of 76 rebuilt layers. Those 33 differed by a median 3% of the mean reaction energy (0.04 eV), and four by over 10%. On the same structures and one k-point, VASP differed from our DFT code by a mean 0.7% in both 173 reaction energies (0.01 eV) and 100 removal energies (0.03 eV). Lower structures can still have been missed. A rebuilt layer's shift of levels depends on the structure that its search ended in, which all the methods share. In 76 such layers a second search moved it by a mean 22% (0.24 eV) in r²SCAN+rVV10, and by up to 2 eV, with a change of sign. It moved 78 plain overlayers' shifts by a mean 4%, and seven of those by 0.05 to 0.5 eV.", "lowest_structure_in_r²SCAN+rVV10": "Back bonds broken in the cell, besides those of the atoms that were exchanged: 9. Added atoms that lie beneath a neighbour: 1. Atoms other than H, N, O, S and halogens that lie over 1.2 Å from the starting places that they best match: 1 Sr (up to 6.5 Å; 1 lifted by over 1.5 Å, and at most 3.3) and 2 Ti (up to 3.8 Å). New bonds among the surface's own atoms: 1 Ti–O. These changes count from a shifted, turned or mirrored copy of the starting surface, which is nearer to this structure.", "reaction_energies_eV (negative is downhill)": [{"reaction": "O(surface) + H₂S(g) → S(surface) + H₂O(g)", "mean_from_the_starting_surface": {"r²SCAN+rVV10": 0.01, "RPBE": -0.19, "rev-vdW-DF2": 0.01, "HSE06": -0.2}, "methods_on_its_sign": "too near zero to tell", "mean_from_3_to_6_in_the_cell": {"r²SCAN+rVV10": 0.21, "RPBE": 0.48, "rev-vdW-DF2": 0.26, "HSE06": 0.31}}, {"reaction": "O(surface) + 1/2 S₂(g) → S(surface) + 1/2 O₂(g)", "mean_from_the_starting_surface": {"r²SCAN+rVV10": 1.68, "RPBE": 1.41, "rev-vdW-DF2": 1.67, "HSE06": 1.48}, "methods_on_its_sign": "they agree"}], "the_modified_layer": {"about": "All in r²SCAN+rVV10, as means over each group. For the surface's own atoms, two numbers are the values before and after the modification. Bonds are judged by distance. A back bond joins two of the starting surface's atoms, other than H and terminal groups, and counts as broken once it's 25% longer or another atom has gone into it. ICOHP (more negative for a stronger covalent bond, and not a bond energy) and the bond order ICOBI come from our DFT code's own, still provisional projection, and compare only between bonds of the same elements. Bader's charges are left out where their basins are in doubt. Löwdin's depend on the projection, and show only trends.", "added_atoms": [{"atoms": "3 S, bonded to 1 Sr and 2 Ti", "height_over_those_Å": 1.03, "Bader_charge_e": -1.11, "Löwdin_charge_e": -0.7, "S–Sr": {"length_Å": 2.959, "range_Å": [2.87, 3.02], "ICOHP_eV": -1.03, "ICOBI": 0.16}, "S–Ti": {"length_Å": 2.41, "range_Å": [2.28, 2.49], "ICOHP_eV": -3.55, "ICOBI": 0.79}}, {"atoms": "2 S, bonded to 2 Ti", "height_over_those_Å": 1.21, "Bader_charge_e": -1.07, "Löwdin_charge_e": -0.63, "S–Ti": {"length_Å": 2.359, "range_Å": [2.24, 2.6], "ICOHP_eV": -4.02, "ICOBI": 0.88}}, {"atoms": "1 S, bonded to 5 Sr and 1 Ti, with at least one of those over 0.6 Å above it", "height_over_those_Å": 0.45, "Bader_charge_e": -1.41, "Löwdin_charge_e": -1.15, "S–Ti": {"length_Å": 2.604, "ICOHP_eV": -2.42, "ICOBI": 0.47}, "S–Sr": {"length_Å": 2.963, "range_Å": [2.89, 3.06], "ICOHP_eV": -1.02, "ICOBI": 0.15}}], "lowest_and_highest_added_atom_over_the_starting_top_Å": [-1.31, 2.68], "mean_distance_to_the_nearest_like_added_atom_Å": {"S": 3.73}, "the_surface's_atoms": [{"atoms": "4 Sr, bonded to 1 S of the added atoms", "rise_Å": -0.2, "Bader_charge_e": [1.62, 1.6], "change_of_Löwdin_charge_e": -0.03, "back_bonds_an_atom": {"before": 8.0, "kept": 5.2, "broken": 0.2, "lost_in_the_exchange": 2.5, "new": {"O": 2.5}}, "kept_back_bonds": {"to": "O", "length_Å": [2.704, 2.666], "ICOHP_eV": [-0.56, -0.6], "ICOBI": [0.062, 0.067]}}, {"atoms": "1 lifted Sr, bonded to 4 S of the added atoms", "rise_Å": 3.35, "Bader_charge_e": [1.62, 1.58], "change_of_Löwdin_charge_e": -0.07, "back_bonds_an_atom": {"before": 8.0, "kept": 1.0, "broken": 6.0, "lost_in_the_exchange": 1.0}, "kept_back_bonds": {"to": "O", "length_Å": [2.697, 2.978], "ICOHP_eV": [-0.59, -0.31], "ICOBI": [0.069, 0.043]}}, {"atoms": "6 Ti, bonded to 1 S of the added atoms", "rise_Å": 0.07, "Bader_charge_e": [2.3, 2.2], "change_of_Löwdin_charge_e": -0.09, "back_bonds_an_atom": {"before": 5.2, "kept": 4.0, "lost_in_the_exchange": 1.2}, "kept_back_bonds": {"to": "O", "length_Å": [1.93, 1.891], "ICOHP_eV": [-4.82, -5.23], "ICOBI": [0.76, 0.816]}}, {"atoms": "1 Ti, bonded to 2 S of the added atoms", "rise_Å": 1.38, "Bader_charge_e": [2.29, 2.02], "change_of_Löwdin_charge_e": -0.24, "back_bonds_an_atom": {"before": 5.0, "kept": 2.0, "broken": 2.0, "lost_in_the_exchange": 1.0}, "kept_back_bonds": {"to": "O", "length_Å": [1.941, 1.799], "ICOHP_eV": [-4.76, -6.37], "ICOBI": [0.764, 1.04]}}, {"atoms": "1 Ti, bonded to 3 S of the added atoms", "rise_Å": 1.32, "Bader_charge_e": [2.29, 2.04], "change_of_Löwdin_charge_e": -0.24, "back_bonds_an_atom": {"before": 5.0, "kept": 1.0, "lost_in_the_exchange": 4.0, "new": {"O": 1.0}}, "kept_back_bonds": {"to": "O", "length_Å": [1.846, 1.838], "ICOHP_eV": [-5.89, -5.61], "ICOBI": [0.999, 0.932]}}], "broken_back_bonds_in_the_cell": 9}, "levels_eV": {"about": "The edges are the highest filled and lowest empty levels on the mesh, from the vacuum over the top face. The whole slab's are often states of its untreated back, so the upper half's take only levels with a third or more of their weight above about the starting slab's middle, and can jump by 1 eV or more as a level crosses that share. They are a thin slab's, which may be surface states, and aren't the bulk's ionisation energy or electron affinity.", "edges": {"r²SCAN+rVV10": {"before": {"whole_slab": [-5.5, -3.78], "upper_half": [-5.5, -3.78]}, "after": {"whole_slab": [-6.35, -4.65], "upper_half": [-6.56, -4.65]}}, "HSE06": {"before": {"whole_slab": [-6.16, -3.3], "upper_half": [-6.16, -3.3]}, "after": {"whole_slab": [-6.94, -4.21], "upper_half": [-6.94, -4.21]}}}, "rise_of_the_vacuum_level_over_the_held_atoms'_potential": {"r²SCAN+rVV10": 0.85, "RPBE": 0.89, "rev-vdW-DF2": 0.74, "HSE06": 0.9}}, "other_structures": {"others_that_r²SCAN+rVV10_relaxed_to_within_0.01_to_0.2_eV_a_cell": 6, "some_with_other_sites_or_bonds (which needn't be the next lowest)": [{"r²SCAN+rVV10_energy_above_this_one_eV_a_cell": 0.01, "added_atoms": "3 S bonded to 1 Sr and 2 Ti; 2 S bonded to 2 Ti; 1 S bonded to 5 Sr and 1 Ti, with at least one of those over 0.6 Å above it. Broken bonds of the surface's own: 9. New ones: 2."}]}, "structure": {"about": "Relaxed in r²SCAN+rVV10, in Cartesian Å, and without its 40 deepest atoms.", "cell": [[11.005, 0.0, 0.0], [0.0, 11.005, 0.0], [0.0, 0.0, 27.0]], "added": ["S 2.65 8.40 12.47", "S 0.96 4.94 11.87", "S 4.64 0.62 11.82", "S 1.18 0.94 11.56", "S 6.27 3.86 10.71", "S 2.75 2.74 8.48"], "others": ["Sr 3.26 3.08 11.30", "Ti 2.28 6.63 11.08", "Ti 2.77 10.20 11.02", "O 3.79 5.85 10.34", "O 6.94 9.61 10.04", "O 6.90 6.91 9.88", "O 9.65 9.61 9.85", "O 9.48 4.14 9.84", "Ti 5.66 10.84 9.83", "Ti 10.67 5.53 9.82", "Ti 10.92 10.89 9.81", "O 9.56 6.91 9.81", "Ti 5.57 5.75 9.75", "O 1.43 9.82 9.72", "O 4.02 9.92 9.70", "Ti 8.30 2.58 9.69", "O 9.67 1.42 9.66", "O 1.28 6.82 9.66", "Ti 8.19 8.30 9.65", "O 6.92 1.31 9.62", "O 5.47 5.39 7.97", "O 11.00 5.36 7.96", "Sr 0.15 8.25 7.92", "O 0.06 0.08 7.90", "O 8.17 2.91 7.89", "O 8.27 8.33 7.88", "O 5.47 0.11 7.86", "Sr 2.75 5.67 7.80", "Sr 8.25 10.97 7.77", "Sr 2.81 10.77 7.76", "Sr 10.91 2.74 7.74", "Sr 5.58 2.71 7.73", "Sr 8.24 5.52 7.73", "O 2.67 8.20 7.70", "O 9.61 6.89 5.99", "Ti 5.51 10.89 5.97", "Ti 2.84 8.22 5.97", "O 9.59 1.40 5.96", "O 9.65 9.65 5.94", "O 1.39 4.16 5.93", "O 4.14 4.12 5.92", "Ti 0.02 10.92 5.92", "Ti 0.04 5.49 5.91", "O 4.10 1.40 5.90", "O 6.88 4.17 5.90", "O 6.87 1.43 5.90", "O 9.61 4.14 5.89", "Ti 5.46 5.49 5.89", "Ti 8.20 8.20 5.89", "O 1.35 1.44 5.89", "Ti 2.76 2.68 5.88", "O 1.31 6.87 5.88", "O 1.37 9.68 5.87", "O 6.90 6.87 5.87", "O 6.95 9.70 5.85", "Ti 8.24 2.73 5.85", "O 4.09 6.79 5.82", "O 4.12 9.67 5.81"]}, "run_times": ["r²SCAN+rVV10 relaxation of the starting surface in our DFT code, with other functionals' single points (104 atoms): 1,175 s on 16 vCPUs (Intel Xeon).", "r²SCAN+rVV10 relaxations of a gas in our DFT code, with other functionals' single points, 4 runs (2 to 3 atoms): 143 to 800 s each on 8 vCPUs (AMD EPYC).", "relaxations with the treatment undone, on the learned potential PET-MAD-S (1.6): 156 s on 16 vCPUs (AMD EPYC 9755).", "HSE06 single points in our DFT code, from r²SCAN+rVV10's states, 2 runs (104 atoms): 45 to 51 s each on one H100.", "basin hopping on the learned potentials PET-MAD-XS and PET-MAD-S (1.6), 3 runs (104 atoms): 1,394 to 3,426 s each on 16 vCPUs (AMD EPYC, Intel Xeon).", "random changes to structures, with no calculation, 2 runs: 8 to 9 s each on 4 vCPUs (AMD EPYC).", "relaxations with a learned potential, and not DFT, 3 runs (104 atoms): 3 to 31 s each on one shared H100.", "r²SCAN+rVV10 relaxations of a coverage's candidates in our DFT code, with other functionals' single points, 2 runs (104 atoms): 1,015 to 3,936 s each on 16 vCPUs (AMD EPYC 9755, Intel Xeon)."]}